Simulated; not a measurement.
{"film": "amorphous In–Ga–Zn oxide (In:Ga:Zn = 1:1:4)", "defect": "one added H", "method": "Plane-wave PAW DFT in VASP 6.6.1, with the potentials In_d, Ga_d_GW, Zn, O and H, at 450 eV, in a periodic amorphous cell of about 72 metal atoms, made self-consistent at the one k-point (¼, ¼, ¼). Each run begins with a rough one in PBEsol, which in a charged cell gives a BRMIX warning, as it starts from neutral atoms. Every run is a single point at a structure that r²SCAN relaxed in our DFT code, in a cell that a learned potential had quenched. A defect's structure is a minimum from a search about one site. It needn't be the lowest there, nor its charge the stable one. The cell has one defect for about 100 O, and a uniform background cancels any charge. Its O are matched to the perfect film's by the least movement, which also names any vacant site, and a distance from the defect is from the nearest of that site and its H. r²SCAN and LAK are meta-GGAs, and HSE06 is a screened hybrid. A quadrupole coupling, as NMR sees it, is C_Q = eQV_zz/h, where V_zz is the largest principal value in size of the electric field gradient at the nucleus, with the atoms at rest and no spin. η is that tensor's asymmetry, from 0 to 1, and near 1 the sign of C_Q means little. Q is 2.85783 for ²H, −25.58 for ¹⁷O, 772 for ¹¹⁵In, 107 for ⁷¹Ga and 122 for ⁶⁷Zn, in mb (Pyykkö, Mol. Phys. 116, 1328, 2018), the last good to 8%. The cores are frozen, so their polarisation is left out. The atoms described are any H, any hydroxyl's O, the nearest metal to any H on metal and, where electrons are trapped, the nearby metal or pair of metals whose spheres gain most s electrons in r²SCAN. Beside an H, those must also match the metals that hold the electrons in our DFT code. If that leaves no O or no metal, the most changed one is added, which is that within 4 Å whose 1s level the defect moves most, up or down. In, Ga and Zn count as bonded to O within 2.65, 2.35 and 2.5 Å, and to H within 2.45, 2.2 and 2.25, and H to O within 1.3.", "film's_making": "The film is modelled by 6 cubic, periodic and stoichiometric cells of 156 atoms, with no surface and no hydrogen of their own. A learned potential cooled each from a melt, at 10 K/ps from 1,900 to 700 K, at no pressure. 2 more of this film's cells were dropped for beginning to crystallise. r²SCAN relaxed the cells to zero pressure, though a cube keeps a shear stress of about 1 GPa, and aged them: it put a vacancy (neutral, and +2) or a proton at each O, or a hydride beside each metal atom, relaxed, undid that and relaxed again, and kept any form that was over 0.04 eV lower with no O–O or metal–metal bond. A wider search can still find lower ones. A sputtered or ALD film isn't made so, and its structure may differ.", "known_errors": "Against PySCF's r²SCAN with all electrons in 11 small molecules, the gradients at In, Ga and Zn were on average 10 to 12% too small with the usual potentials, and 2 to 4% with semicore ones, which free the next s and p shells. With either they were about 4% too small at O, and 3% too large at H. In four cells of amorphous InGaZnO₄, semicore potentials raised In's by 10%, Ga's by 9% and Zn's by 4%. No value here is corrected for that. In five defects' cells with the usual potentials, a cutoff of 600 eV or four k-points moved an element's in r²SCAN by under 1% on average. No larger cell was tried, and no second code has repeated a film.", "lab_check": "Against seven measured couplings of Zn, Ga and O in crystalline oxides and hydroxides, r²SCAN's median miss was 20%, which misses our bar of 15%, LAK's 20% and HSE06's 18%. r²SCAN's were 20 to 26% too small at three Ga, 43% at the one Zn, and up to 17% too large at three O. With semicore potentials, which we tried afterwards, its median miss was 18%. We found none at In or H, or in a film.", "series": "Quadrupole couplings: added H atoms in amorphous In–Ga–Zn oxide (In:Ga:Zn = 1:1:4)", "cell": {"name": "cell 1, site 131", "atoms_with_no_defect": "In12 Ga12 Zn48 O84", "side_Å": 12.49, "film's_density_g/cm³": 5.7}, "charge": "+1", "hydrogen_is": "a hydroxyl", "atoms_within_4_Å_of_the_defect_or_described_below,_by_their_numbers_in_this_cell,_xyz_in_Å": "H 156: 0.00 0.00 0.00; O 97: 0.76 0.38 0.48; O 136: -0.28 0.41 -2.01; O 116: -0.16 -2.27 0.24; Zn 49: 1.56 1.00 -1.36; Zn 70: 0.07 1.66 1.86; Zn 59: -2.02 -1.54 0.18; O 110: -2.53 0.32 -0.13; In 10: 1.71 -1.47 1.23; Ga 13: -1.86 1.18 -1.64; O 131: -0.33 0.40 3.34; O 150: -1.54 2.70 1.43; O 124: 2.39 -2.41 -0.60; Zn 44: -0.29 -0.86 -3.42; Zn 33: -1.23 -1.33 3.07; O 106: 2.80 0.19 2.43; O 139: 3.10 2.08 -0.24; Zn 50: -3.19 1.86 0.72; O 113: 0.38 -2.48 2.84; In 1: 0.74 -3.44 -1.44; O 146: 1.44 2.75 -2.22; O 90: -2.82 -1.62 2.00; O 104: -2.06 2.97 -1.23; O 100: 3.25 0.06 -2.16; Zn 64: 2.97 2.05 1.66", "nuclei": [{"nucleus": "²H of atom 156", "is": "a hydroxyl's H", "neighbours_(and_how_many_O_each_metal_has)": "nearest O at 0.974 and 2.07 Å; its O has Zn at 2.01 Å (4 O), Zn at 2.09 Å (5 O), In at 2.21 Å (6 O)", "C_Q_MHz": {"r²SCAN": 0.27, "LAK": 0.27, "HSE06": 0.273}, "η": {"r²SCAN": 0.02, "LAK": 0.02, "HSE06": 0.02}}, {"nucleus": "¹⁷O of atom 97", "is": "a hydroxyl's O", "neighbours_(and_how_many_O_each_metal_has)": "Zn at 2.01 Å (4 O), Zn at 2.09 Å (5 O), In at 2.21 Å (6 O); H at 0.974 Å", "from_the_defect_Å": 0.97, "in_the_perfect_film": "Zn at 1.94 Å (4 O), Zn at 1.97 Å (4 O), Zn at 2.13 Å (4 O), In at 2.13 Å (6 O)", "moved_from_there_Å": 0.46, "in_the_perfect_film_in_r²SCAN": {"C_Q_MHz": 3.72, "η": 0.35}, "C_Q_MHz": {"r²SCAN": -4.72, "LAK": -5.04, "HSE06": -4.77}, "η": {"r²SCAN": 0.43, "LAK": 0.4, "HSE06": 0.44}}, {"nucleus": "⁶⁷Zn of atom 70", "is": "the most changed metal within 4 Å", "neighbours": "O at 1.96, 1.98, 1.99 and 2.01 Å; nearest metal Zn at 2.89 Å", "from_the_defect_Å": 2.5, "in_the_perfect_film": "O at 1.95, 1.97, 1.99 and 2.06 Å; nearest metal Zn at 2.71 Å", "moved_from_there_Å": 0.16, "in_the_perfect_film_in_r²SCAN": {"C_Q_MHz": 11.5, "η": 0.98}, "C_Q_MHz": {"r²SCAN": 7.1, "LAK": 7.3, "HSE06": 7.3}, "η": {"r²SCAN": 0.82, "LAK": 0.8, "HSE06": 0.8}}], "other_atoms_within_4_Å": {"columns": "the atom (and its neighbours), its distance from the defect in Å, C_Q in MHz in the perfect film in r²SCAN, the same here in r²SCAN, LAK and HSE06, and η here in r²SCAN", "rows": ["O 136 (GaZn2) 2.07 5.26 5.03 4.73 5.18 0.61", "O 116 (In3Zn) 2.29 -2.07 -2.32 -2.27 -2.33 0.27", "Zn 49 (5 O, was 4 O) 2.30 17.9 14.0 14.3 14.2 0.21", "Zn 59 (4 O) 2.55 14.7 15.1 15.4 -15.7 0.99", "O 110 (GaZn2) 2.56 5.22 5.23 4.95 5.39 0.56", "In 10 (6 O) 2.57 -230 -195 -193 -203 0.87", "Ga 13 (4 O) 2.75 -13.5 -15.0 -15.1 -15.9 0.36", "O 131 (Zn4) 3.38 -2.51 -2.94 -2.77 -3.06 0.22", "O 150 (GaZn3) 3.42 2.05 1.95 1.94 1.97 0.42", "O 124 (In2Ga) 3.45 4.22 4.46 4.15 4.71 0.32", "Zn 44 (4 O) 3.54 20.8 -21.4 -21.6 -22.1 0.83", "Zn 33 (4 O) 3.57 14.8 14.4 14.7 14.8 0.81", "O 106 (InZn3) 3.71 -2.68 3.09 3.04 3.15 0.72", "O 139 (GaZn3) 3.74 2.67 2.21 2.11 2.27 0.47", "Zn 50 (3 O) 3.77 46.8 43.8 44.5 44.7 0.69", "O 113 (In3Zn) 3.79 -2.28 -2.45 -2.34 -2.65 0.60", "In 1 (5 O) 3.80 -262 -269 -266 -287 0.63", "O 146 (Ga2Zn) 3.82 5.47 4.91 4.53 5.12 0.48", "O 90 (InZn3) 3.82 2.63 2.63 2.48 2.73 0.74", "O 104 (Ga2Zn) 3.82 4.25 3.73 3.49 3.84 0.88", "O 100 (GaZn3) 3.91 -2.22 -2.83 -2.68 -2.99 0.45", "Zn 64 (4 O) 3.97 -23.8 -14.8 -14.9 -15.3 0.93"]}, "run_times": ["r²SCAN ground state, with core levels and field gradients, in VASP, 2 runs (156 to 157 atoms): 529 to 739 s each on 16 vCPUs (AMD EPYC).", "LAK ground state, with core levels and field gradients, in VASP (157 atoms): 803 s on 16 vCPUs (AMD EPYC).", "HSE06 ground state, with core levels and field gradients, in VASP (157 atoms): 3,337 s on 16 vCPUs (AMD EPYC)."]}